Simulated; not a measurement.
{"formula": "ScNiSn2", "space_group": "Cmcm", "property": "electric field gradients and quadrupole couplings", "method": {"name": "r²SCAN", "program": "our DFT code", "known_error": "In our tests on 74 crystals, 83 quadrupole couplings of various elements lay typically 10% from the measured ones, and within 25% four times in five, though small ones can be far off."}, "notes": ["The gradients are for atoms at rest. Vzz is the tensor's principal value of largest size. A coupling is the size of eQVzz/h, for the isotope's tabulated quadrupole moment Q (Stone, IAEA, INDC(NDS)-0833, 2021).", "Spin–orbit coupling is left out, which can move the gradients at and beside Sn. In our tests it moved some heavy elements' by next to nothing, and Bi's in Bi₂Se₃ by over half.", "The gradient at Ni is less sure than the known error says. In our repeats of gradients over 0.3 × 10²¹ V/m² that passed our other checks, our DFT code's and VASP's sizes differed by over a quarter at 17 of 48 sites of Ni and 12 of 44 of Ir, against 4% of all others.", "The remaining notes are on the crystal's structure and ground state.", "r²SCAN puts grey tin, the reference for Sn, about 0.1 eV per atom too far below white tin, the metal (against the real difference in Mehl et al., arXiv:2010.07168). So a metal's formation energy can be about 0.1 eV too high for each Sn atom, as our fit to measured intermetallics also finds, with a wide scatter. That changes its energy above the hull only where elemental Sn is a competing phase."], "caution": "Some of these results are doubtful; see the notes after them.", "structure": {"cell": {"a": 4.131, "b": 10.841, "c": 6.965}, "sites": [["Sc", "4c", 0, 0.0674, 0.25], ["Ni", "4c", 0, 0.8079, 0.25], ["Sn", "8f", 0, 0.3617, 0.0364]], "relaxed_in": "r²SCAN", "starting_structure": "a calculated one from the Alexandria database"}, "values": {"sites": {"Sc": {"Vzz_1e21_V_per_m2": -0.17, "asymmetry": 0.32, "Vzz_axis": "along a", "isotope": "45Sc", "quadrupole_coupling_size_MHz": 0.879, "highest_NQR_line_MHz": 0.186}, "Ni": {"Vzz_1e21_V_per_m2": -1.44, "asymmetry": 0.03, "isotope": "61Ni", "quadrupole_coupling_size_MHz": 5.66, "highest_NQR_line_MHz": 2.83}, "Sn": {"Vzz_1e21_V_per_m2": 15.8, "asymmetry": 0.57}}}, "ground_state": {"method": "r²SCAN", "program": "our DFT code", "energy_above_hull_meV_per_atom": 82, "magnetic_order": "none"}, "notes_on_the_results": {"notes": ["At Sc, a coarser mesh of k-points changes the gradient by 5%.", "At Ni and Sn, a coarser mesh of k-points may change the gradient by up to a quarter, or by 0.04 × 10²¹ V/m² where it is small."]}, "run_times": {"this_property": ["Our DFT code, r²SCAN single point with electric field gradients, 2 runs (8 atoms): 17 s (1,344 k-points) and 30 s (2,700 k-points) on 16 vCPUs (Intel Xeon)."]}}